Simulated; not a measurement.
{"formula": "Nb6Mo5Ge", "space_group": "Immm", "property": "electric field gradients and quadrupole couplings", "method": {"name": "r²SCAN", "program": "dft", "known_error": "In our tests on 74 crystals, 83 quadrupole couplings of various elements lay typically 10% from the measured ones, and within 25% four times in five, though small ones can be far off."}, "notes": ["The gradients are for atoms at rest. Vzz is the tensor's principal value of largest size. A coupling is the size of eQVzz/h, for the isotope's tabulated quadrupole moment Q (Stone, IAEA, INDC(NDS)-0833, 2021). A site's number counts its element's sites in the structure's order."], "caution": "Some of these results are doubtful; see the notes after them.", "values": {"sites": {"Nb1": {"Vzz_1e21_V_per_m2": 4.21, "asymmetry": 0.66, "Vzz_axis": "along a", "isotope": "93Nb", "quadrupole_coupling_size_MHz": 32.6, "highest_NQR_line_MHz": 5.23}, "Nb2": {"Vzz_1e21_V_per_m2": 3.94, "asymmetry": 0.4, "Vzz_axis": "along its bonds to Ge and Mo", "isotope": "93Nb", "quadrupole_coupling_size_MHz": 30.5, "highest_NQR_line_MHz": 5.02}, "Mo1": {"Vzz_1e21_V_per_m2": 10.6, "asymmetry": 0.19, "isotope": "95Mo", "quadrupole_coupling_size_MHz": 5.66, "highest_NQR_line_MHz": 1.68}, "Mo2": {"Vzz_1e21_V_per_m2": 0.7, "asymmetry": 0.05, "isotope": "95Mo", "quadrupole_coupling_size_MHz": 0.374, "highest_NQR_line_MHz": 0.112}, "Mo3": {"Vzz_1e21_V_per_m2": -4.65, "asymmetry": 0.45, "isotope": "95Mo", "quadrupole_coupling_size_MHz": 2.47, "highest_NQR_line_MHz": 0.715}, "Ge": {"Vzz_1e21_V_per_m2": 1.26, "asymmetry": 0.99, "isotope": "73Ge", "quadrupole_coupling_size_MHz": 5.99, "highest_NQR_line_MHz": 0.914}}}, "structure": {"cell": {"a": 4.54, "b": 6.465, "c": 13.64}, "sites": [["Nb", "4g", 0, 0.2411, 0], ["Nb", "8l", 0, 0.2527, 0.3316], ["Mo", "2b", 0, 0.5, 0.5], ["Mo", "4i", 0, 0, 0.1686], ["Mo", "4j", 0.5, 0, 0.3393], ["Ge", "2c", 0.5, 0.5, 0]], "relaxed_in": "r²SCAN", "starting_structure": "a calculated one from the Alexandria database"}, "ground_state": {"method": "r²SCAN", "program": "dft", "energy_above_hull_meV_per_atom": 69, "magnetic_order": "none"}, "notes_on_the_results": {"notes": ["By Löwdin's projections, Nb1's d orbitals hold 4.31 electrons, and dxy + dx²−y² − (dxz + dyz)/2 − dz² is +0.12, with z along the axis of Vzz; Nb2's d orbitals hold 4.25 electrons, and dxy + dx²−y² − (dxz + dyz)/2 − dz² is +0.10, with z along the axis of Vzz. These counts move charge from anions to cations, so they compare only between sites with like neighbours, and to about 0.03 electron. A positive imbalance makes Vzz more positive, but uneven p orbitals, which aren't counted, often outweigh it.", "At Mo1, Mo2, Mo3 and Ge, a coarser mesh of k-points may change the gradient by up to a quarter, or by 0.04 × 10²¹ V/m² where it is small.", "Where the asymmetry is near 1, Vzz's sign and axis say little."]}, "run_times": {"this_property": ["r²SCAN single point with electric field gradients, 2 runs (12 atoms): 8 s (480 k-points) and 17 s (960 k-points) on 16 vCPUs (AMD EPYC).", "r²SCAN single point (12 atoms, 480 k-points): 14 s on 16 vCPUs (AMD EPYC).", "Together these used 10 vCPU-minutes."]}}